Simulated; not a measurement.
{"formula": "La3BiSe6", "space_group": "Cmc2_1", "property": "effective masses", "method": {"name": "r²SCAN+rVV10 without spin–orbit coupling or phonons, as the bare bands' conductivity masses, averaged over each edge's carriers at 300 K", "program": "The DFT code and BoltzTraP2 26.3.1", "known_error": "Without spin–orbit coupling, masses in compounds of Tl, Pb, Bi, Po or At can be far off, and in our tests on two lead chalcogenides were about four times the measured ones or more."}, "notes": ["A carrier's mass is the harmonic mean over directions.", "The distance to the next band is the least at one k-point, among the states within 0.1 eV of the edge.", "Spin–orbit coupling on its heavy atoms can change the masses markedly.", "Coordinates of k are in the reciprocal axes of the conventional cell.", "The remaining notes are on the crystal's structure and ground state.", "Without spin–orbit coupling, the gap in r²SCAN+rVV10 of a compound of Pb, Bi or Po can be far wider than the real one, as it is in PbTe and Bi₂Te₃.", "With spin–orbit coupling a gap in r²SCAN+rVV10 is usually too narrow, so it needn't be nearer the real one than the gap without."], "caution": "Some of these results are doubtful; see the notes after them.", "structure": {"cell": {"a": 11.533, "b": 14.451, "c": 7.329}, "sites": [["La", "4a", 0, 0.0972, 0], ["La", "8b", 0.185, 0.3992, 0.0965], ["Bi", "4a", 0, 0.324, 0.6147], ["Se", "4a", 0, 0.2675, 0.2442], ["Se", "4a", 0, 0.4919, 0.855], ["Se", "8b", 0.1645, 0.0303, 0.2957], ["Se", "8b", 0.1686, 0.2369, 0.8104]], "relaxed_in": "r²SCAN+rVV10", "starting_structure": "a calculated one from the Alexandria database"}, "values": {"electron_mass_mₑ": 1.0, "electron_masses_by_direction_mₑ": {"along b": 0.83, "along a": 0.94, "along c": 1.4}, "electron_density_of_states_mass_mₑ": 1.6, "effective_density_of_conduction_states_at_300_K_per_cm3": 5.3e+19, "conduction_bottom_at": "near k = (0, 0, 0.25)", "distance_to_the_next_conduction_band_eV": 0.29, "hole_mass_mₑ": 1.9, "hole_masses_by_direction_mₑ": {"along a": 0.93, "along c": 2.5, "along b": 9.9}, "hole_density_of_states_mass_mₑ": 3.8, "effective_density_of_valence_states_at_300_K_per_cm3": 1.9e+20, "valence_top_at": "near k = (0, 0.67, 0)", "distance_to_the_next_valence_band_eV": 0.0}, "ground_state": {"method": "r²SCAN+rVV10", "program": "dft", "energy_above_hull_meV_per_atom": 58, "magnetic_order": "none"}, "notes_on_the_results": {"notes": ["HSE06 puts the conduction bottom at zone-boundary point k = (0, 1, 0), so the electrons' masses may differ from these.", "HSE06 puts the valence top at zone-boundary point k = (0.5, 0.5, 0), so the holes' masses may differ from these.", "With spin–orbit coupling the valence top is at Γ, so the holes' masses may differ from these.", "The remaining notes are on the crystal's structure and ground state.", "The ground state's band edges weren't searched for again with spin–orbit coupling, so its gap with that may be too wide."]}, "run_times": {"this_property": ["r²SCAN+rVV10 single point with band energies, 6 runs (20 atoms, 16 k-points): from 21 s (bands at 24 k-points) to 4.0 min (bands at 320 k-points) on 16 vCPUs (AMD EPYC), summing to 13 min.", "r²SCAN+rVV10 single point with band energies (20 atoms, 16 k-points, bands at 2 k-points): 26 s on 4 vCPUs (AMD EPYC).", "BoltzTraP2, band interpolation and Boltzmann transport (20 atoms, 8 bands, 572 irreducible k-points): 10 s on 4 vCPUs (AMD EPYC).", "Together these used 3.6 vCPU-hours."]}}